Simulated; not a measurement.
{"formula": "KNa2O(OH)", "space_group": "I4mm", "property": "point defect", "of": {"defect": "interstitial K"}, "method": {"name": "DD-RSH-CAM supercell at one k-point, with the atoms held where r²SCAN left them after a search in PBEsol, and corrected for its size", "program": "VASP 6.6.1, with our DFT code for the band gap and the permittivities, and pydefect 0.10.1 for the correction"}, "notes": ["Charges from +1 to −1 were calculated, in a supercell of 54 atoms whose images lie 9.8 Å apart. There, at one mean-value k-point, away from Γ, VASP relaxed six defect structures with PBEsol, and then, with r²SCAN, the best at each charge that the defect held. A relaxation stops, often at its first step in the second functional, once it is predicted to gain under 4 meV more in the first or 8 meV in the second, and that gain is counted. One that runs out of steps may have up to 50 meV left. The size correction (after Kumagai and Oba) uses a static permittivity of 8.2 to 14.2 by axis.", "Only its likeliest places were calculated, so a lower one may have been missed.", "The remaining notes are on the crystal's structure and ground state.", "The gap in r²SCAN is typically 20 to 30% too narrow, by our tests."], "caution": "Some of these results are doubtful; see the notes after them.", "values": {"stable_charges": null, "transition_levels": null}, "structure": {"cell": {"a": 3.901, "c": 10.448}, "sites": [["K", "2a", 0, 0, 0], ["Na", "4b", 0, 0.5, 0.2416], ["O", "2a", 0, 0, 0.364], ["O", "2a", 0, 0, 0.6302], ["H", "2a", 0, 0, 0.4601]], "relaxed_in": "r²SCAN", "starting_structure": "a calculated one, made by putting other elements into a structure from the Materials Project or the Crystallography Open Database and relaxing it with the learned potential PET-OMat"}, "ground_state": {"method": "r²SCAN", "program": "our DFT code", "energy_above_hull_meV_per_atom": 41, "magnetic_order": "none"}, "notes_on_the_results": {"notes": ["VASP then ran DD-RSH-CAM on two of the defect's structures and on the perfect cell, with the atoms held. Those are the states that were stable in r²SCAN or might become so, and the hybrid hasn't tested any other charge. The valence-band top is the perfect cell's highest level, moved by r²SCAN's step from its k-point to the true top, and the gap of 6.1 eV is DD-RSH-CAM's by our DFT code. DD-RSH-CAM's share of exact exchange falls from 100% at short range to 37% at long range, which is the inverse of the crystal's electronic permittivity, and is half way between at 0.4 Å.", "Its levels in DD-RSH-CAM aren't settled, since at a charge of 0 a carrier has a wide orbital, which in so small a cell gains up to 0.7 eV too much by exchange with itself.", "Counting from the valence-band top, the study from r²SCAN's energies, in HSE06's gap of 3.8 eV, has (+1/0) shallow, about 0.04 eV from the conduction-band bottom by a hydrogen-like model.", "These further numbers aren't settled. By DD-RSH-CAM's own states, at +1 and 0, (+1/0) lies 0.28 eV below the conduction-band bottom. The energy of so spread an electron depends on the cell. At its one k-point, the perfect crystal's lowest empty level lies 0.82 eV above the conduction-band bottom, and the electron gains up to 0.74 eV by exchange with itself."], "on_the_method": {"known_error": "This sort of defect wasn't checked systematically, but donors' levels deeper than 0.1 eV were 0.4 eV from measured ones on average, and anion vacancies' 0.2 eV."}}, "run_times": {"this_property": ["Our DFT code, r²SCAN DFPT permittivity and Born charges with their ground state (6 atoms, 128 k-points, further k-points of its own for the field's response): 12 s on 4 vCPUs (Intel Xeon).", "Our DFT code, RPA@r²SCAN dielectric matrix at one q-point with its ground state (6 atoms, 9 k-points, 714 empty bands, 150 eV screening cutoff): 12 s on 4 vCPUs (Intel Xeon).", "Our DFT code, DD-RSH-CAM single point (6 atoms, 147 k-points): 3.3 min on 16 vCPUs (Intel Xeon).", "Our DFT code, DD-RSH-CAM's screened stand-in single point with band energies, 2 runs (6 atoms, 147 k-points): 3.9 min (bands at 2 k-points) and 5.2 min (bands at 1 k-point) on 16 vCPUs (Intel Xeon).", "Our DFT code, r²SCAN single point (6 atoms, 128 k-points): 5 s on 4 vCPUs (Intel Xeon).", "Our DFT code, HSE06 single point with band energies, 2 runs (6 atoms, 147 k-points): 2.6 min (bands at 2 k-points) and 2.7 min (bands at 1 k-point) on 16 vCPUs (Intel Xeon).", "Our DFT code, r²SCAN single point with band energies (6 atoms, 243 k-points, bands at 4 k-points): 5 s on 4 vCPUs (Intel Xeon).", "Our DFT code, r²SCAN DFPT Γ-point phonons, permittivity and Born charges with their ground state (6 atoms, 128 k-points, further k-points of its own for the field's response): 17 s on 4 vCPUs (Intel Xeon).", "pydefect, finite-size charge corrections, 7 runs: 2 to 3 s each on 4 vCPUs (AMD EPYC), summing to 17 s.", "Its runs, timed or not, include those on the perfect crystal, and the semilocal search for the defect's structures."]}}